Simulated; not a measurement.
{"formula": "Ag2SiSe3", "space_group": "Cc", "property": "piezoelectric response", "method": {"name": "r²SCAN+rVV10, from the Berry phases and stresses of strained cells, the Born charges and the vibrations at Γ, at 0 K, with the response to a field in r²SCAN", "program": "dft", "known_error": "In our tests of r²SCAN on three crystals like wurtzite, d₃₃ was 2 to 20% from the measured one, and a soft crystal's coefficients, or those whose electrons' and atoms' parts largely cancel, can be much further off."}, "notes": ["The coefficients are the independent ones of one domain, in Voigt's notation, with x along a and y in the plane of a and b. e is for a held strain, and d for a free crystal. Both change sign in the inverted crystal.", "The remaining notes are on the crystal's structure and ground state.", "r²SCAN+rVV10 puts Cu's and Ag's filled d levels too high, so such a compound's gap is typically 0.6 to 1.1 eV too narrow, and can close."], "caution": "The crystal's structure or ground state is in some doubt; see the notes after the results.", "values": {"largest_longitudinal_e_C_per_m2": 0.32, "largest_longitudinal_d_pC_per_N": 7.1, "largest_shear_d_pC_per_N": 14.6, "size_of_hydrostatic_d_pC_per_N": 2.5, "largest_longitudinal_g_mV_m_per_N": 77.7, "largest_thickness_coupling_k2_percent": 1.3, "largest_shear_thickness_coupling_k2_percent": 2.1, "largest_clamped_film_e31f_C_per_m2": 0.25, "largest_harvesting_figure_GPa": 0.71, "e_C_per_m2": {"e11": 0.01, "e12": 0.19, "e13": 0.18, "e15": -0.06, "e24": -0.14, "e26": 0.05, "e31": -0.06, "e32": 0.01, "e33": 0.26, "e35": 0.11}, "d_pC_per_N": {"d11": -0.6, "d12": 1.0, "d13": 2.1, "d15": -6.7, "d24": -4.6, "d26": 2.5, "d31": -3.9, "d32": -0.6, "d33": 3.9, "d35": 11.6}, "elastic_constants_GPa": {"C11": 45.2, "C12": 24.1, "C13": 21.4, "C22": 94.9, "C23": 46.4, "C33": 84.9, "C44": 29.5, "C55": 9.5, "C66": 14.3, "C15": 4.5, "C25": -1.9, "C35": 3.5, "C46": -3.3}}, "structure": {"cell": {"a": 6.525, "b": 12.855, "c": 6.593, "beta": 91.05}, "sites": [["Ag", "4a", 0.1171, 0.1327, 0.1661], ["Ag", "4a", 0, 0.2659, 0.5], ["Si", "4a", 0.5052, 0.0734, 0.5328], ["Se", "4a", 0.1658, 0.439, 0.3517], ["Se", "4a", 0.1146, 0.2755, 0.8966], ["Se", "4a", 0.1638, 0.0666, 0.5377]], "relaxed_in": "r²SCAN+rVV10", "starting_structure": "a calculated one from the Open Quantum Materials Database"}, "ground_state": {"method": "r²SCAN+rVV10", "program": "dft", "energy_above_hull_meV_per_atom": 10, "magnetic_order": "none"}, "notes_on_the_results": {"notes": ["The longitudinal e is largest in size along (x, y, z) = (0.28, 0.00, 0.96), at +0.32 C/m². Of that, −0.54 comes from the electrons with the atoms held, and +0.86 from the atoms' shifts.", "A plate's most nearly longitudinal thickness vibration has a coupling k² of up to 1.3%, with the plate's normal along (x, y, z) = (0.40, 0.00, 0.92). Along it, the static permittivity with the cell held is 10.8, and the stiffness against stretching is 77 GPa. A shear thickness vibration's k² is up to 2.1%, with the normal along (x, y, z) = (−0.31, 0.00, 0.95). Its motion is along (x, y, z) = (1.00, 0.00, 0.08), with an e of 0.14 C/m² in size and a stiffness at zero field of 9.9 GPa. The static permittivity along that normal is 11.0.", "In a film that its substrate holds in the plane, the transverse coefficient e₃₁,f, which is the charge on its faces for a stretch in the plane, is up to 0.25 C/m² in size, with the film's normal along (x, y, z) = (0.56, 0.67, 0.49). With that normal, e₃₁,f is +0.25 C/m² for a stretch along (x, y, z) = (−0.04, −0.56, 0.82), against −0.07 for one across that. Of the +0.25, −0.38 comes from the electrons with the atoms held, and +0.63 from the atoms' shifts. The harvesting figure e₃₁,f²/ε is up to 0.71 GPa, with the normal along (x, y, z) = (0.99, 0.00, 0.13), where e₃₁,f is 0.24 C/m² in size and the film's relative permittivity is 9.2.", "In size, the largest longitudinal d is 7.1 pC/N, along (x, y, z) = (−0.74, 0.00, 0.67). The largest voltage coefficient g of a plate with electrodes on its faces, which is d over the free crystal's permittivity, both along its normal, is 77.7 mV m/N, along (x, y, z) = (−0.76, 0.00, 0.65). The largest shear coefficient of any cut is 14.6 pC/N in size, with the field along (x, y, z) = (−0.25, 0.00, 0.97), and the shear in a plane that contains the field. The hydrostatic coefficient, which is the polarisation that an equal pressure on all sides gives, is 2.5 pC/N in size.", "The remaining notes are on the crystal's structure and ground state.", "The crystal's relaxation moved far from the starting structure."]}, "run_times": {"this_property": ["r²SCAN+rVV10 finite-difference Γ-point phonons with their ground state (12 atoms, 60 k-points): 3.9 min on 16 vCPUs (AMD EPYC).", "r²SCAN DFPT permittivity and Born charges with their ground state (12 atoms, 60 k-points, 6×6×6 k-mesh for the density and further k-points of its own for the field's response): 2.2 min on 16 vCPUs (AMD EPYC).", "r²SCAN+rVV10 single point with Berry-phase polarisation, 9 runs (12 atoms, 5×5×5 k-mesh): 12 to 20 s each on 16 vCPUs, summing to 2.5 min.", "Together these used 2.3 vCPU-hours."]}}